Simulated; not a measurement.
{"formula": "C5HBrClN3S", "space_group": "P2_1/c", "property": "effective masses", "method": {"name": "r²SCAN+rVV10 without spin–orbit coupling or phonons, as the bare bands' conductivity masses, averaged over each edge's carriers at 300 K", "program": "The DFT code and BoltzTraP2 26.3.1"}, "notes": ["A carrier's mass is the harmonic mean over directions.", "The distance to the next band is the least at one k-point, among the states within 0.1 eV of the edge.", "A density-of-states mass gives the effective density of states at 300 K, and can lie under the conductivity mass where a band isn't parabolic.", "The remaining notes are on the crystal's structure and ground state.", "In a crystal of molecules, the gap in r²SCAN+rVV10 was typically 35 to 45% narrower than by G₀W₀ in our tests."], "caution": "Some of these results are doubtful; see the notes after them.", "values": {"electron_mass_mₑ": 7.1, "electron_masses_by_direction_mₑ": {"along a": 3.7, "along b": 13, "along c": 14}, "electron_density_of_states_mass_mₑ": 5.0, "effective_density_of_conduction_states_at_300_K_per_cm3": 2.8e+20, "conduction_bottom_at": "Γ", "distance_to_the_next_conduction_band_eV": 0.0, "hole_mass_mₑ": 6.0, "hole_masses_by_direction_mₑ": {"at 5° from a": 2.9, "along b": 9.3, "at 5° from the normal to the ab plane": 22}, "hole_density_of_states_mass_mₑ": 5.1, "effective_density_of_valence_states_at_300_K_per_cm3": 2.9e+20, "valence_top_at": "Γ", "distance_to_the_next_valence_band_eV": 0.0}, "structure": {"cell": {"a": 3.902, "b": 17.115, "c": 10.733, "beta": 89.94}, "sites": [["C", "4e", 0.0053, 0.1966, 0.2007], ["C", "4e", 0.0923, 0.1263, 0.2537], ["C", "4e", 0.2764, 0.2296, 0.8502], ["C", "4e", 0.281, 0.1279, 0.3657], ["C", "4e", 0.3793, 0.2023, 0.4154], ["H", "4e", 0.1462, 0.699, 0.3837], ["N", "4e", 0.0946, 0.2328, 0.7493], ["N", "4e", 0.385, 0.0679, 0.436], ["N", "4e", 0.443, 0.6969, 0.9786], ["S", "4e", 0.4144, 0.6053, 0.9463], ["Br", "4e", 0.0398, 0.5307, 0.317], ["Cl", "4e", 0.4002, 0.1398, 0.9085]], "relaxed_in": "r²SCAN+rVV10", "starting_structure": "a measured one from the Crystallography Open Database"}, "ground_state": {"method": "r²SCAN+rVV10", "program": "dft", "energy_above_hull_meV_per_atom": 279, "magnetic_order": "none"}, "notes_on_the_results": {"notes": ["A check of the slopes at some points suggests that the interpolation makes the holes about 8% too heavy."], "on_the_method": {"known_error": "We have no test on crystals of molecules or on bands as narrow as its electrons' and holes', whose masses depend strongly on the functional, and whose real carriers often hop as small polarons."}}, "run_times": {"this_property": ["r²SCAN+rVV10 single point with band energies, 5 runs (48 atoms, 16 k-points): from 10 s (bands at 29 k-points) to 3.1 min (bands at 320 k-points) on 16 vCPUs, summing to 7.0 min.", "BoltzTraP2, band interpolation and Boltzmann transport (48 atoms, 8 bands, 262 irreducible k-points): 3 s on 4 vCPUs (Intel Xeon).", "Together these used 1.9 vCPU-hours."]}}